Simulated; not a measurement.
{"formula": "Nb6MoRh", "space_group": "I4/mmm", "property": "electric field gradients and quadrupole couplings", "method": {"name": "r²SCAN", "program": "dft", "known_error": "In our tests on 74 crystals, 83 quadrupole couplings of various elements lay typically 10% from the measured ones, and within 25% four times in five, though small ones can be far off."}, "notes": ["The gradients are for atoms at rest. Vzz is the tensor's principal value of largest size. A coupling is the size of eQVzz/h, for the isotope's tabulated quadrupole moment Q (Stone, IAEA, INDC(NDS)-0833, 2021). A site's number counts its element's sites in the structure's order."], "caution": "Some of these results are doubtful; see the notes after them.", "structure": {"cell": {"a": 4.577, "c": 13.074}, "sites": [["Nb", "4e", 0, 0, 0.248], ["Nb", "8g", 0, 0.5, 0.1226], ["Mo", "2a", 0, 0, 0], ["Rh", "2b", 0, 0, 0.5]], "relaxed_in": "r²SCAN", "starting_structure": "a calculated one from the Alexandria database"}, "values": {"sites": {"Nb1": {"Vzz_1e21_V_per_m2": 6.29, "asymmetry": 0.0, "Vzz_axis": "along c", "isotope": "93Nb", "quadrupole_coupling_size_MHz": 48.7, "highest_NQR_line_MHz": 8.11}, "Nb2": {"Vzz_1e21_V_per_m2": 0.74, "asymmetry": 0.81, "Vzz_axis": "along c", "isotope": "93Nb", "quadrupole_coupling_size_MHz": 5.75, "highest_NQR_line_MHz": 0.906}, "Mo": {"Vzz_1e21_V_per_m2": -11.7, "asymmetry": 0.0, "isotope": "95Mo", "quadrupole_coupling_size_MHz": 6.23, "highest_NQR_line_MHz": 1.87}, "Rh": {"Vzz_1e21_V_per_m2": 1.64, "asymmetry": 0.0}}}, "ground_state": {"method": "r²SCAN", "program": "dft", "energy_above_hull_meV_per_atom": 26, "magnetic_order": "none"}, "notes_on_the_results": {"notes": ["At Nb2, a coarser mesh of k-points changes the gradient by 7%.", "By Löwdin's projections, Nb1's d orbitals hold 4.37 electrons, and dxy + dx²−y² − (dxz + dyz)/2 − dz² is +0.02, with z along the axis of Vzz; Nb2's d orbitals hold 4.24 electrons, and dxy + dx²−y² − (dxz + dyz)/2 − dz² is +0.01, with z along the axis of Vzz. These counts move charge from anions to cations, so they compare only between sites with like neighbours, and to about 0.03 electron. A positive imbalance makes Vzz more positive, but uneven p orbitals, which aren't counted, often outweigh it.", "At Mo and Rh, a coarser mesh of k-points may change the gradient by up to a quarter, or by 0.04 × 10²¹ V/m² where it is small.", "Where the asymmetry is near 1, Vzz's sign and axis say little."]}, "run_times": {"this_property": ["r²SCAN single point with electric field gradients (8 atoms, 3,087 k-points): 13 s on 16 vCPUs (AMD EPYC).", "r²SCAN single point with electric field gradients (8 atoms, 1,600 k-points): 24 s on 4 vCPUs (AMD EPYC).", "r²SCAN single point (8 atoms, 800 k-points): 17 s on 4 vCPUs (AMD EPYC).", "Together these used 6.2 vCPU-minutes."]}}